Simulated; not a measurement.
{"property": "core-level binding energies and their shifts (XPS)", "surface": "bare W(110)", "species": "HF (hydrogen fluoride), adsorbed whole. Its F is bonded to 1 W of the surface.", "structure_from": "r²SCAN+rVV10 in our DFT code relaxed it, after a search with a learned potential. It's the lowest structure found in which the adsorbate stays whole, but the search also met a lower product of a reaction. In that functional it lies at -0.41 eV from the clean slab and the free adsorbate.", "series": ["Core levels after adsorption of the hydrides of C, N, O and F on bare W(110), changing the element", "Core levels after adsorption of the hydrogen halides on bare W(110), changing the halogen", "Core levels after adsorption of fluorinating gases on bare W(110), changing the gas", "Core levels after adsorption of HF on the close-packed faces of bare metals, changing the metal", "Core levels after adsorption of HF on the metals, nitrides and oxides that meet in selective deposition, changing the surface"], "slab": "The slab was cut from the bulk crystal, with 4 atomic layers. The lowest 2 are held at the bulk's places. Here its cell has 64 W, F and H in all, on 1.13 nm², which makes 0.88 of the added species per nm².", "definition": "A binding energy is the energy that takes one electron out of that atom's core shell, with the other electrons relaxed and the nuclei held, as in the main line of an X-ray photoelectron spectrum (XPS). It counts from the Fermi level. For a shift from a gas, the clean face's work function is added. A shift is this line less the other, so that a positive one is a higher binding energy. Its initial-state part is the change in the depth of the shell's Kohn–Sham level without a hole, and its final-state part is the rest, which is negative where the hole is better screened. Satellites, multiplets and vibrations are left out.", "method": "Plane-wave PAW DFT in VASP 6.6.1, in r²SCAN, RPBE and PBEsol, all on that one structure, with a cutoff of 450 eV, real-space projectors, Gaussian smearing of 0.15 eV, a Γ-centred 3×3 mesh, and the Coulomb kernel cut off across the vacuum. The PAW files are W_sv_GW, F and H. Each energy is the difference of two self-consistent total energies, with and without the hole (ΔSCF). The hole is spherical and has no spin, and the rest of the core is frozen. The runs have no spin. The electron goes to the Fermi level. Our own classical correction, for a charge and its mirror image with the calculated dipole, takes out the repulsion of the hole's periodic images. Charges are Bader's, from critic2, and count the hole's own. They're only a rough guide to a shift, since a hole makes its atom's basin swell, and the border between two atoms of one element moves easily. So a species' gain of Bader electrons overstates what the hole draws from the slab, most of all where its atom is bonded to the surface. A bond here is a distance within about 0.4 Å of the sum of two covalent radii.", "scale": "The calculation gives only differences, so each functional is made to match one measured line of each element, which no shift depends on: F 1s at 694.31 eV in HF gas (as given by Beach, 1985); W 4f7/2 at 31.4 eV from the Fermi level in tungsten (as given by the X-Ray Data Booklet).", "known_errors": "Our lab check was on faces of metals, clean and with atoms or small molecules. r²SCAN missed 19 measured shifts of the substrate's own top atoms by 0.07 eV on average, or 20% of their mean size (RPBE by 0.06 eV and PBEsol by 0.06 eV), and by 0.1 at most, and had the right sign in 15 of the 15 of 0.2 eV or more. It missed 34 binding energies by 0.20 eV on average, or 0.05% (RPBE by 0.26 eV and PBEsol by 0.27 eV), and by 0.7 at most. In a change of those from one species or surface to another it missed by 0.29 eV, or 23% of the changes' mean size. That met our own marks. It had no case like this one, with such a species on this sort of substrate, so these values' errors may be larger. On the molecules by which we chose the PAW files, r²SCAN's shifts differed on average from those of all-electron PySCF, whose whole core relaxes, by 0.03 eV for F (3%; 8 molecules; 0.01 eV in the final-state part alone) and 0.07 eV for W (1%; 4 molecules; 0.03 eV in the final-state part alone). In tests on Al, Cu or Ru, a line moved by 0.02 eV on average and 0.07 at most with the holes twice as far apart, at the same coverage (6 holes, in PBEsol); by 0.01 eV on average and 0.02 at most with a finer k-mesh (6 holes, in PBEsol); by 0.04 eV on average and 0.14 at most with a cutoff of 600 eV and exact projectors (6 holes, in r²SCAN). At the top of a tall species the holes' distance moved one by 0.11 eV. No thicker slab of a metal was tested. No shift of a surface species from a free molecule was checked against measurements, and such a one also has the error of the face's vacuum level. The lines are for this coverage, and include the field of the species in the other cells. In three PBEsol tests outside metals, a quarter of the coverage moved a line by 0.14 to 0.37 eV, or 14 to 27% of the species' change to the vacuum level. A line also depends on its structure: bonds 0.02 Å shorter moved one molecule's Hf 4f by 0.22 eV.", "substrate": {"about": "Its own lines are of a hole in a supercell of 64 atoms of the bulk crystal, at the slab's calculated lattice. The scales' crystals have lattices of their own, so even a pure metal's line can differ a little from the one that sets its scale.", "binding_energy_eV": {"W 4f7/2": {"r²SCAN": 31.39, "RPBE": 31.39, "PBEsol": 31.39}}, "clean_face's_work_function_eV": {"r²SCAN": 4.92, "RPBE": 4.68, "PBEsol": 4.92}, "work_function_with_the_species_in_r²SCAN_eV": 4.83}, "lines": [{"line": "F 1s", "atom": "F1", "which_is": "F in HF, bonded to H, and to W of the surface", "atoms_like_it_with_itself": 1, "bond_lengths_ang": {"H": [0.96], "surface W": [2.38]}, "height_over_the_clean_face's_outermost_heavy_atom_ang": 2.4, "binding_energy_eV": {"r²SCAN": 686.2, "RPBE": 686.16, "PBEsol": 686.18}, "shifts": [{"from": "free HF's F bonded to H", "eV": {"r²SCAN": -3.19, "RPBE": -3.47, "PBEsol": -3.21}, "initial-state_part_in_r²SCAN_eV": 1.57, "final-state_part_in_r²SCAN_eV": -4.76}], "in_r²SCAN": {"bader_charge_without_and_with_the_hole_e": [-0.84, -0.21], "species'_gain_of_bader_electrons_with_the_hole": 0.61, "correction_for_the_hole's_images_already_included_eV": -0.01}}, {"line": "W 4f7/2", "atom": "W2", "which_is": "surface W bonded to 10 W, and to F of the species", "atoms_like_it_with_itself": 1, "bond_lengths_ang": {"W": "2.72 to 3.18", "species F": [2.38]}, "height_over_the_clean_face's_outermost_heavy_atom_ang": 0.1, "binding_energy_eV": {"r²SCAN": 31.33, "RPBE": 31.33, "PBEsol": 31.34}, "shifts": [{"from": "the substrate's own line", "eV": {"r²SCAN": -0.06, "RPBE": -0.06, "PBEsol": -0.05}, "initial-state_part_in_r²SCAN_eV": 0.12, "final-state_part_in_r²SCAN_eV": -0.18}], "in_r²SCAN": {"bader_charge_without_and_with_the_hole_e": [0.12, -0.44], "correction_for_the_hole's_images_already_included_eV": 0.0}}], "agreement_of_the_functionals": {"shifts_whose_sign_they_agree_on": 1, "shifts_whose_sign_they_disagree_on": 0, "other_shifts_within_0.1_eV_of_zero_in_one_or_more": 1, "their_mean_span": "0.15 eV, or 9% of the shifts' mean size"}, "clean_face's_top_atoms'_binding_energies_in_r²SCAN_eV": ["W bonded to 10 W, 0.0 Å deep: 31.16", "W bonded to 14 W, 2.2 Å deep: 31.40"], "structure": {"about": "In Å, with z along the outward normal. The atoms with lines are numbered, and the rest of the species and the slab's nearest atoms follow.", "cell_ang": [[10.951, 0.0, 0.0], [-3.65, 10.325, 0.0], [0.0, 0.0, 20.0]], "atoms": ["F1 0.00 0.00 0.00", "W2 -0.15 -0.23 -2.36", "H 0.52 0.78 -0.20", "W 0.76 1.06 -4.58", "W -1.06 -1.52 -4.58", "W -2.89 -0.23 -2.43", "W 0.76 -2.82 -2.43", "W 2.61 -0.21 -2.43", "W -1.05 2.38 -2.43", "W 1.69 2.37 -2.41", "W 1.67 -1.51 -4.58", "W -1.97 1.06 -4.58", "W -1.98 -2.82 -2.42"]}, "run_times": ["the ground state of a slab in VASP, in PBEsol and then RPBE and then r²SCAN (66 atoms): 2,750 s on 16 vCPUs (AMD EPYC).", "a core hole of a slab in VASP, in PBEsol and then RPBE and then r²SCAN, 2 runs (66 atoms): 4,659 to 6,689 s each on 16 vCPUs (AMD EPYC, Intel Xeon)."]}